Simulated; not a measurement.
{"formula": "SrCu6Sb4", "space_group": "P-6", "property": "optical response and colour of a metal", "method": {"name": "r²SCAN", "program": "dft", "known_error": "In our tests on 21 metals, its reflectance near 633 nm missed the measured one by 4 percentage points in the median, but by 19 to 28 in copper, TiN and AuAl₂, and in an earlier test by 38 in VN."}, "notes": ["The spectrum is that of independent particles, without local fields or spin–orbit coupling. The free electrons' damping isn't calculated, but taken as 0.1 eV. The transitions between bands are smeared by 0.1 eV, and their lifetimes, which would smooth peaks and dips, are left out.", "A reflectance is a flat surface's at normal incidence, and the colour is that of its mirror reflection in daylight. They and ε are means over polarisations. The film is free-standing and has that mean ε, and the sunlight is AM1.5G. The sphere is far smaller than the wavelength, and a value for a range is a mean over photon energy. The dip is the lowest clear local minimum from 390 to 750 nm, and its place is only rough.", "r²SCAN puts the filled d bands of Cu too high, so any transitions from them begin too low, in a true metal by some tenths of an eV.", "The lowest plasmon is taken as the first energy at which ε₁ rises through zero with an ε₂ under 2, or under 5 if that zero is sharp. The strongest peak of energy loss can lie far higher. Over 8 eV ε₁ often grazes zero, so the plasmon can be many eV wide, and another zero could have counted. Its energy hasn't been tested against measurement."], "structure": {"cell": {"a": 7.618, "c": 4.129}, "sites": [["Sr", "1a", 0, 0, 0], ["Cu", "3j", 0.4938, 0.1159, 0], ["Cu", "3k", 0.1088, 0.4118, 0.5], ["Sb", "1c", "1/3", "2/3", 0], ["Sb", "3k", 0.3758, 0.2814, 0.5]], "relaxed_in": "r²SCAN", "starting_structure": "a calculated one from the Alexandria database"}, "values": {"unscreened_plasma_energy_of_free_electrons_eV": 3.83, "least_unscreened_plasma_energy_over_polarisations_eV": 3.7, "polarisation_of_plasmon_and_onset": "none, as they are those of the mean ε", "lowest_plasmon_eV": 14.47, "interband_onset_eV": null, "reflectance_percent": {"450 nm": 51, "550 nm": 55, "633 nm": 56, "650 nm": 56}, "permittivity_at_633_nm": {"ε1": -2.7, "ε2": 19}, "dip_in_reflectance": {"wavelength_nm": 440, "reflectance_percent": 50}, "interband_ε2": {"0.5 eV": 131, "0.75 eV": 73, "1 eV": 40, "1.25 eV": 27, "1.5 eV": 22, "2 eV": 19, "3 eV": 17, "5 eV": 6.7}, "plasmonic_quality_−ε1/ε2_at_633_nm": 0.14, "colour_CIELAB": {"L*": 79, "a*": 1, "b*": 4, "C*": 4}, "sunlight_absorbed_by_an_opaque_piece_percent": 37, "daylight_through_a_10_nm_film_percent": 25, "width_of_hyperbolic_range_eV": 0.0, "absorption_of_a_small_sphere_in_water_um2_per_um3": {"400 to 700 nm": 15, "700 to 1350 nm": 5.4}, "mean_interband_ε2_from_800_to_2500_nm": 52}, "ground_state": {"method": "r²SCAN", "program": "dft", "energy_above_hull_meV_per_atom": 126, "magnetic_order": "none"}, "notes_on_the_results": {"notes": ["The free electrons' plasma energy is 3.83 eV (3.7 across c and 4.1 along c). With the transitions between bands, the lowest plasmon lies at 14.47 eV, where the mean ε₁ rises through zero and ε₂, with the free electrons' part, is 0.65.", "The mean ε₂ of the transitions between bands is already over 1 at 0.3 eV, the lowest energy that is looked at, so no onset is given. A clear window, in which it stays under 1 just above the plasmon, is looked for only where the plasmon lies under 5 eV.", "At 633 nm, depending on the polarisation, it reflects 57% across c and 53% along c, a contrast of 4 points.", "The absorption of a small sphere of it in water has no strong, clear peak between 0.5 and 5 eV, but rises to 79 μm² per μm³ by 5 eV. The sphere's plasmon needs ε₁ near −3.5 and a small ε₂.", "From 2.22 eV to 3.15 eV, ε₁ is negative for one polarisation and positive for another, and that is the widest of several such stretches. But to count as hyperbolic it has to be larger in size than ε₂ in both, and no such range is 0.05 eV wide. Within that stretch it comes nearest at 2.41 eV, where ε is −4.8 + 16i across c and 3.3 + 11i along c."]}, "run_times": {"this_property": ["r²SCAN single point with independent-particle optics (11 atoms, 396 k-points, 160 bands, k·p interpolation between the k-points): 4.3 min on 4 vCPUs (Intel Xeon)."]}}